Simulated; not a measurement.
{"formula": "CuSCN", "space_group": "Pbca", "property": "the gap in a hybrid made for molecules, with unscreened exchange at long range", "method": {"name": "a long-range corrected hybrid, starting from the crystal as relaxed in r²SCAN", "program": "dft", "settings": {"hybrid": "CAM-B3LYP"}, "run_in": "CAM-B3LYP", "as_run": ["The DFT code calculated the crystal as relaxed in r²SCAN, with no atom moved, in CAM-B3LYP, which has 19% exact exchange at short range and 65% at long range, with parameters fitted to molecules."], "in_general": "CAM-B3LYP (Yanai et al., 2004) and LC-ωPBE (Vydrov and Scuseria, 2006) lack a crystal's screening. Spin–orbit coupling and zero-point motion are left out. Allowing for those, in our tests CAM-B3LYP's gaps were 1 to 3 eV too wide in semiconductors and main-group oxides, and LC-ωPBE's 4 to 5, reaching 5 and 7 with partly filled d shells. CAM-B3LYP was within about 1 eV in alkali halides and alkaline-earth fluorides. The DFT code gives the levels and the moments. Our own scripts find the band edges, taking levels between the k-mesh's points from a like hybrid of shorter range."}, "notes": ["The DFT code calculated the crystal as relaxed in r²SCAN, with no atom moved, in CAM-B3LYP, which has 19% exact exchange at short range and 65% at long range, with parameters fitted to molecules."], "structure": {"cell": {"a": 6.581, "b": 10.969, "c": 7.146}, "sites": [["Cu", "8c", 0.1411, 0.1858, 0.1534], ["C", "8c", 0.1379, 0.5755, 0.7956], ["N", "8c", 0.1186, 0.0221, 0.2336], ["S", "8c", 0.1698, 0.7149, 0.8814]], "relaxed_in": "r²SCAN", "starting_structure": "a calculated one from the Materials Project"}, "values": {"band_gap_by_CAM-B3LYP_in_eV": 6.6}, "notes_on_the_results": {"notes": ["Band gap (CAM-B3LYP): 6.60 eV, indirect, from Γ to a point near k = (0, 0.5, 0.41). The least direct gap is 6.61 eV, at Γ. r²SCAN's own gap is 2.59 eV, and its least direct gap is 2.69 eV. Here k is in the reciprocal axes of the conventional cell."]}, "run_times": {"this_calculation": ["CAM-B3LYP single point (32 atoms, 24 k-points): 1.9 min on 32 vCPUs (Intel Xeon).", "The DFT code, double-range-separated hybrid single point with band energies (32 atoms, 24 k-points, bands at 5 k-points): 93 s on 32 vCPUs (AMD EPYC).", "Together these used 1.8 vCPU-hours."]}}